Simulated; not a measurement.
{"fragment": "SiI3OC(CH3)(CHC(CH3)(O))", "formula": "SiC5H7O2I3", "face": "ScSi(010)", "about": "Part of a network of reactions for the thermal atomic layer deposition of ScSi on itself. The slab was cut from the crystal at rev-vdW-DF2's lattice (a = 3.975, b = 9.870, c = 3.658 Å), and is 7.6 Å thick, with its lowest 50% of atoms held and Sc and Si outermost. In rev-vdW-DF2 it had the lowest surface energy of 26 endings of 9 low-index faces that aren't polar, each in its smallest cell, at chemical potentials midway between those of the film's equilibria with its two neighbouring solids. In rev-vdW-DF2's tests of this slab with Cl, CO and an adatom, a finer k-mesh than the energies' moved an energy of adsorption by up to 0.01 eV (0.6%), a wider cell (where the site was the same) by 0.007 eV (0.3%), and more held layers by 0.02 eV (1.1%), where the percentages are of those energies' mean size. Its low work function can bring the program's warning of density in the vacuum, but 7.5 Å more vacuum moved the energies of HN(CH₃)₂, CH₃ and Br by at most 0.001 eV (0.1% of their binding).", "method": "Plane-wave PAW DFT. rev-vdW-DF2 made the structures and vibrations, from starts that learned potentials proposed, and r²SCAN+rVV10, optB88-vdW and RPBE are single points on those structures. optB88-vdW is close kin to rev-vdW-DF2, so their agreement shows little, and RPBE has no dispersion, so it binds large fragments too weakly. A star marks what is adsorbed. Each fragment is alone in its cell on a clean face, where a film that grows is crowded and rough. Energies are electronic, with no zero-point energy unless they say so. The slab is Sc44Si44, with its lowest 44 atoms held, in a cell of 1.60 nm² by 27.5 Å, with a dipole correction. Its k-mesh is 2×2 shifted for structures and 2×2 shifted for energies, which are extrapolated from a Gaussian smearing of 0.2 eV. Each energy had a search for lower electronic states. rev-vdW-DF2's also tested for a magnet, and the other methods have spin only where it found one. Free molecules and solids were relaxed in rev-vdW-DF2 too, in cells and meshes of their own, and each method has one cutoff for them and the slab. Atoms count as bonded within 1.22 times the sum of their covalent radii plus 0.1 Å, and hollows of different stacking aren't told apart. Wavenumbers are with the slab held still, so by the reduced mass the stretch of a bond to one of its atoms is too low, by up to about half where that atom is much the lighter.", "search": "The learned potential PET-MAD relaxed 112 starts, which were made by bringing the free molecule down onto the face, so a form that lies behind a barrier isn't among them. Another learned potential relaxed 144 more starts. DFT relaxed 2 of the proposed structures.", "known_errors": ["Against 9 binding energies of H, O and small molecules on Ru, Rh and Ir, derived from measurements, the mean absolute error was 0.33 eV (29% of the mean size) in rev-vdW-DF2, 0.49 (43%) in r²SCAN+rVV10, 0.33 (29%) in optB88-vdW and 0.29 (25%) in RPBE. In rev-vdW-DF2, all of them were too strong. RPBE's error is mostly that of NH₃ and two alkanes, which it binds too weakly or not at all. In rev-vdW-DF2, 7 differences between them of over 0.2 eV (0.61 on average) were 25% off, and 100% had the right sign. So rev-vdW-DF2 missed our pass mark (0.2 eV and 25%, with differences under 50% off and 85% right in sign). Trends between faces are barely tested. No measured case had a halogen, a precursor or a large ligand, or was on Mo or a compound.", "A random 75 early fragments were searched again, about three times as hard and from another seed. In rev-vdW-DF2 that found a state over 0.1 eV lower (3% of a mean formation energy) in 6 of them, by at most 0.8 eV. The larger ones among them had had about 50 to 65 starts on PET-MAD, where later ones have 112."], "first_starts_that_became_something_else_on_PET-MAD": {"SiOC(CH3)(CHC(CH3)(O))* + 3 I*": 37, "SiI2OC(CH3)(CHC(CH3)(O))* + I*": 23, "cyclo[C(CH3)CHC(CH3)OSiIO]* + 2 I*": 18, "acac* + 3 I* + Si*": 8, "others": 26}, "outcome": "No minimum was found in which it stays whole. In rev-vdW-DF2 the lowest of its starts relaxed to acac* + 3 I* + Si*.", "run_times": ["a search for a fragment's poses with the learned potential PET-MAD (106 atoms): 1,171 s on 16 vCPUs (AMD EPYC).", "relaxations with a learned potential, and not DFT (106 atoms): 75 s on one shared H100.", "rev-vdW-DF2 relaxation of a slab, 3 runs (88 to 106 atoms): 95 to 1,021 s each on 16 vCPUs (AMD EPYC, Intel Xeon).", "rev-vdW-DF2 single point on a slab, with a search for lower electronic states, 2 runs (88 atoms): 34 to 303 s each on 16 vCPUs (AMD EPYC).", "r²SCAN+rVV10 single point on a slab, with a search for lower electronic states (88 atoms): 173 s on 16 vCPUs (Intel Xeon).", "optB88-vdW single point on a slab, with a search for lower electronic states (88 atoms): 49 s on 16 vCPUs (AMD EPYC).", "RPBE single point on a slab, with a search for lower electronic states (88 atoms): 48 s on 16 vCPUs (Intel Xeon)."]}